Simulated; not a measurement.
{"formula": "ZnAl2O4", "space_group": "Fd-3m", "property": "the elastic constants, and the bulk, shear and Young's moduli", "method": {"name": "small strains, starting from the crystal as relaxed in BLYP", "program": "our DFT code", "run_in": "BLYP", "as_run": ["Our DFT code strained the relaxed crystal, in BLYP."], "in_general": "The cell is strained slightly along each independent direction, its atoms are relaxed, and the elastic constants are read from the stresses, in the ground state's own method and magnetic order. The moduli are Hill's means for a dense polycrystal at 0 K. They say how a perfect crystal gives at first, and nothing of when it yields or breaks. Our DFT code, VASP or ABINIT gives the forces and stresses, and our own scripts fit the constants to them. Outside our DFT code they also relax the atoms, and they correct VASP's stress for its cutoff."}, "notes": ["Our DFT code strained the relaxed crystal, in BLYP."], "values": {"bulk_modulus_in_GPa": 180, "shear_modulus_in_GPa": 102, "Young's_modulus_in_GPa": 256}, "structure": {"origin_choice": 2, "cell": {"a": 8.23}, "sites": [["Zn", "8a", 0.125, 0.125, 0.125], ["Al", "16d", 0.5, 0.5, 0.5], ["O", "32e", 0.2647, 0.2647, 0.2647]], "relaxed_in": "BLYP", "starting_structure": "a measured one from the Crystallography Open Database"}, "notes_on_the_results": {"notes": ["Elastic constants in GPa (atoms relaxed under strains of about 1%): C₁₁ = 266, C₁₂ = 137, C₄₄ = 138.", "A polycrystal, by Hill's mean: bulk modulus 180 GPa, shear modulus 102 GPa, Young's modulus 256 GPa, Poisson's ratio 0.26."]}, "run_times": {"this_calculation": ["Our DFT code, BLYP relaxation in a fixed cell for the elastic constants, 3 runs (14 atoms, 5×5×5 k-mesh): from 2 s (1 step) to 20 s (5 steps) on 4 vCPUs (AMD EPYC), summing to 37 s."]}}